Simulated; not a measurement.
{"formula": "Ca(SCN)2", "space_group": "C2/c", "property": "point defect", "of": {"defect": "S vacancy"}, "method": {"name": "HSE06 supercell at one k-point, with the atoms held where r²SCAN left them after a search in PBEsol, and corrected for its size", "program": "VASP 6.6.1, with our DFT code for the band gap and the permittivities, and pydefect 0.10.1 for the correction", "known_error": "Seven anion vacancies' levels were 0.5 eV from measured ones on average."}, "notes": ["Charges from +2 to 0 were calculated, in a supercell of 56 atoms whose images lie 10.1 Å apart. There, at one mean-value k-point, away from Γ, VASP relaxed four defect structures with PBEsol, and then, with r²SCAN, the best at each charge that the defect held. A relaxation stops, often at its first step in the second functional, once it is predicted to gain under 4 meV more in the first or 8 meV in the second, and that gain is counted. One that runs out of steps may have up to 50 meV left. The size correction (after Kumagai and Oba) uses a static permittivity of 5.7 to 8.6 by axis.", "VASP then ran HSE06 on one of the defect's structures and on the perfect cell, with the atoms held. Those are the states that were stable in r²SCAN or might become so, and the hybrid hasn't tested any other charge. The valence-band top is the perfect cell's highest level, moved by r²SCAN's step from its k-point to the true top, and the gap of 4.6 eV is HSE06's by our DFT code.", "The remaining notes are on the crystal's structure and ground state.", "The gap in r²SCAN is typically 20 to 30% too narrow, by our tests."], "caution": "Some of these results are doubtful; see the notes after them.", "values": {"host_band_gap_eV": 4.6, "stable_charges": [0], "further_charges_may_be_stable": true, "transition_levels": []}, "structure": {"cell": {"a": 9.754, "b": 6.404, "c": 7.761, "beta": 90.29}, "sites": [["Ca", "4e", 0, 0.0883, 0.25], ["C", "8f", 0.1162, 0.3599, 0.8979], ["N", "8f", 0.0566, 0.2128, 0.95], ["S", "8f", 0.2006, 0.4426, 0.3233]], "relaxed_in": "r²SCAN", "starting_structure": "a measured one from the Crystallography Open Database"}, "ground_state": {"method": "r²SCAN", "program": "our DFT code", "energy_above_hull_meV_per_atom": 193, "magnetic_order": "none"}, "notes_on_the_results": {"notes": ["The defect is neutral at every Fermi level, with no level found in the gap. No positive state was found to be stable in the gap. No negative state was found to be stable in the gap.", "Counting from the valence-band top, the study from r²SCAN's energies, in the same gap, has no level in the gap.", "At a charge of 0, its nearest C (at first 1.62 Å away) moves about 0.05 Å inwards.", "No run was made at a negative charge, since the search stops where PBEsol shows no level of the defect's own for more electrons, so such a state isn't ruled out.", "The study in r²SCAN has these doubts, which the hybrid hasn't tested. With the Fermi level at the conduction-band bottom, N on S's site and a distant vacancy of N together cost 2.8 eV less, so there this vacancy may turn into such a pair.", "HSE06 often makes so wide a gap too narrow, by a few tenths of an eV or, in the widest, by over 2 eV, so levels may lie further from one edge or both than is given, and one just inside the true gap may be missed."]}, "run_times": {"this_property": ["Our DFT code, r²SCAN single point (14 atoms, 48 k-points): 9 s on 4 vCPUs (Intel Xeon Platinum 8488C).", "Our DFT code, HSE06 single point with band energies (14 atoms, 24 k-points, bands at 7 k-points): 73 s on 16 vCPUs (AMD EPYC).", "Our DFT code, r²SCAN single point with band energies (14 atoms, 75 k-points, bands at 4 k-points): 12 s on 4 vCPUs (AMD EPYC).", "Our DFT code, r²SCAN DFPT Γ-point phonons, permittivity and Born charges with their ground state (14 atoms, 48 k-points, further k-points of its own for the field's response): 26 s on 16 vCPUs (AMD EPYC).", "pydefect, finite-size charge corrections, 3 runs: 2 to 3 s each on 4 vCPUs, summing to 7 s.", "Its runs, timed or not, include those on the perfect crystal, and the semilocal search for the defect's structures."]}}